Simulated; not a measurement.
{"material": "amorphous Sb₂₉Ge₂₁In₁₀Se₄₀", "nominal_atomic_percent": {"Ge": 21.0, "In": 10.0, "Sb": 29.0, "Se": 40.0}, "how_its_cells_were_made": "A learned potential (a NEP) cooled 6 melts of about 100 atoms (starting temperature 1200 K) at 0.7 K/ps, under 0.3 GPa, and another, PET-MAD, annealed them. VASP, in r²SCAN+rVV10 without spin, then relaxed each glass's atoms and volume at 0 K. The melts were cooled under a load, which was chosen to bring six trial glasses near their measured densities. So fast a quench leaves more disorder than a real glass has, and the composition may really crystallise or unmix.", "cell": "Number 3 of 6. One cell's values scatter about the glass's.", "atoms_in_the_cell": {"Ge": 21, "In": 10, "Sb": 28, "Se": 39}, "structure": {"method": "A learned potential's quench, last relaxed in r²SCAN+rVV10 by our DFT code.", "cubic_cell_side_angstrom": 14.006, "positions_angstrom": {"Ge": [[0.73, 10.87, 2.86], [13.56, 2.68, 4.1], [2.63, 10.04, 7.37], [4.52, 11.48, 3.06], [2.24, 4.73, 1.44], [8.54, 5.53, 3.95], [1.71, 4.77, 9.13], [13.64, 2.81, 6.61], [6.14, 5.35, 0.94], [9.02, 9.62, 9.24], [12.8, 3.35, 11.04], [7.26, 9.99, 12.87], [12.68, 0.82, 1.3], [0.59, 8.73, 8.01], [8.21, 4.78, 7.6], [3.84, 10.13, 5.11], [12.04, 13.65, 11.73], [12.15, 10.31, 3.37], [9.7, 6.75, 8.06], [7.73, 9.55, 5.06], [0.83, 6.31, 7.41]], "In": [[7.82, 5.92, 11.37], [9.93, 12.81, 6.66], [10.82, 10.58, 13.23], [13.92, 7.62, 0.41], [3.25, 3.67, 5.64], [3.16, 8.24, 1.62], [4.86, 6.84, 7.44], [9.96, 6.8, 0.62], [11.07, 3.04, 13.0], [5.66, 12.17, 9.23]], "Sb": [[6.8, 12.75, 3.45], [1.98, 12.39, 8.48], [3.48, 8.0, 11.12], [6.82, 2.29, 12.45], [13.85, 12.48, 6.57], [8.57, 1.27, 5.01], [11.99, 8.37, 5.19], [2.44, 13.12, 2.8], [2.27, 13.92, 13.56], [13.88, 0.97, 10.26], [4.77, 12.54, 13.32], [12.6, 4.22, 1.99], [2.0, 2.43, 7.9], [7.1, 2.9, 3.12], [9.83, 2.07, 9.23], [0.65, 8.55, 10.68], [5.19, 12.66, 6.43], [12.27, 0.72, 7.84], [12.33, 10.06, 7.46], [4.38, 3.5, 13.26], [8.48, 10.71, 2.31], [2.72, 13.92, 5.58], [1.16, 11.38, 11.13], [5.24, 0.33, 11.16], [6.85, 0.7, 1.14], [6.42, 1.21, 6.9], [4.02, 1.4, 1.36], [2.84, 1.86, 11.44]], "Se": [[7.68, 7.05, 2.14], [10.44, 12.02, 3.49], [7.69, 11.18, 10.68], [10.86, 5.89, 3.07], [5.14, 9.86, 1.43], [13.0, 5.2, 6.42], [1.91, 8.94, 3.98], [0.19, 2.25, 0.26], [13.16, 0.33, 3.58], [4.97, 2.0, 4.44], [8.97, 4.6, 13.36], [11.28, 4.38, 9.56], [9.29, 8.48, 12.49], [10.61, 1.97, 1.41], [11.78, 11.41, 10.92], [3.83, 11.04, 11.28], [9.92, 0.79, 11.83], [12.67, 12.84, 13.95], [1.1, 10.03, 0.61], [3.89, 5.56, 9.8], [7.47, 3.76, 9.71], [9.32, 7.6, 5.63], [0.65, 4.84, 11.27], [6.23, 4.92, 6.29], [0.43, 6.17, 2.61], [4.21, 5.9, 2.55], [5.93, 6.86, 12.9], [8.1, 13.93, 8.58], [8.74, 11.99, 13.96], [4.47, 9.15, 8.67], [11.56, 9.14, 1.34], [2.37, 6.85, 13.49], [7.98, 10.74, 7.18], [5.54, 8.36, 5.13], [2.71, 6.29, 5.86], [12.13, 6.33, 13.15], [7.53, 7.52, 9.18], [1.85, 2.97, 3.49], [9.72, 3.16, 6.5]]}}, "density": {"method": "The volume that VASP's r²SCAN+rVV10 gave after the learned potential's quench.", "known_error": "It was about 4% under the measured density in 32 chalcogenide glasses and films.", "g_per_cm3": 5.54}, "thermal_conductivity": {"method": "Calculated by the harmonic theory of Allen and Feldman, in r²SCAN+rVV10 without spin, by our plane-wave PAW DFT code. That relaxed the cell's atoms again at its volume, to 0.003 eV/Å, and found its force constants by perturbation theory, at 300 eV and Γ. They were interpolated to 4×4×4 wavevectors. The long-ranged forces of the Born charges are left out in this cell, where the filled and empty levels at that k-point, which may be a defect's, lie within 0.5 eV, and the levels there are smeared by 0.05 eV. A mode's diffusivity sums its couplings to the others by the heat flux, and we gave that sum's delta function a Gaussian's standard deviation of 0.39 meV, which is four spacings of the lower half of the modes. The modes have Bose–Einstein statistics, and the structure is frozen at every temperature. Anharmonicity, the long free paths of sound waves, any electrons' heat and a film's interfaces are left out.", "known_error": "It usually reads low, and it failed its check on changes. For about 35 chalcogenide glasses and films at room temperature, it gave a median of about 0.75 of the measured value, and 0.6 to 1.15 for eight in ten. Most bulk selenides read about 0.7, as did Ge₂Sb₂Te₅, the best-measured film, while one laboratory's films and two Te-rich glasses mostly read high. It followed the changes among bulk Ge–Ga–Se glasses, but among like tellurides it did worse than assuming none. Other temperatures are unchecked, and many such glasses soften or crystallise below 600 K.", "at_300_k_w_per_m_k": 0.187, "along_x_y_and_z_at_300_k_w_per_m_k": [0.175, 0.188, 0.198], "by_temperature_w_per_m_k": {"100 K": 0.169, "150 K": 0.18, "200 K": 0.184, "250 K": 0.186, "300 K": 0.187, "400 K": 0.188, "500 K": 0.189, "600 K": 0.189}}, "run_times": ["r²SCAN+rVV10 relaxation, perturbation theory and Allen–Feldman sums in our DFT code (98 atoms): 977 s on 16 vCPUs (AMD EPYC)."]}